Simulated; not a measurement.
{"formula": "Sr2La2MgRu3O12", "space_group": "P1", "property": "magnetic moments under pressure", "method": {"name": "r²SCAN, from cells of slightly less and more volume with the shape and atoms relaxed, at 0 K", "program": "dft", "known_error": "In our tests of r²SCAN on three strongly magnetic metals, the net moment's fall with pressure was within 12% of the measured one in two of them, but three times too small in YFe₂, and in 29 crystals whose d ln m/d ln V was 1 or more, another meta-GGA found no magnetic order in half, and typically differed by a factor of two in the rest."}, "notes": ["The remaining notes are on the crystal's structure and ground state.", "Without a U, r²SCAN can turn an insulating oxide or halide with moments into a metal.", "r²SCAN can give a metal moments that are too large, or that the real one lacks, and can choose the wrong order."], "caution": "The crystal's structure or ground state is in some doubt; see the notes after the results.", "values": {"log_moment_slope_with_log_volume": 0.07, "hydrostatic_bulk_modulus_GPa": 168}, "structure": {"cell": {"a": 5.585, "b": 5.58, "c": 7.867, "alpha": 90.11, "beta": 89.61, "gamma": 90.02}, "sites": [["Sr", "1a", 0, 0, 0], ["Sr", "1a", 0.4403, 0.5048, 0.4896], ["La", "1a", 0.5012, 0.5107, 0.0001], ["La", "1a", 0.9321, 0.0175, 0.4889], ["Mg", "1a", 0.4661, 0.0065, 0.2448], ["Ru", "1a", 0.4692, 0.0077, 0.7449], ["Ru", "1a", 0.9697, 0.5061, 0.2439], ["Ru", "1a", 0.9703, 0.508, 0.7451], ["O", "1a", 0.1763, 0.2154, 0.7057], ["O", "1a", 0.1796, 0.2284, 0.2808], ["O", "1a", 0.2482, 0.7156, 0.2084], ["O", "1a", 0.263, 0.7128, 0.784], ["O", "1a", 0.46, 0.0786, 0.9891], ["O", "1a", 0.4843, 0.9499, 0.5014], ["O", "1a", 0.6839, 0.2954, 0.7075], ["O", "1a", 0.6987, 0.2868, 0.2772], ["O", "1a", 0.755, 0.7918, 0.782], ["O", "1a", 0.7497, 0.7755, 0.2137], ["O", "1a", 0.9566, 0.4413, 0.9977], ["O", "1a", 0.9762, 0.5833, 0.4913]], "relaxed_in": "r²SCAN", "starting_structure": "a calculated one from the Materials Project"}, "ground_state": {"method": "r²SCAN", "program": "dft", "energy_above_hull_meV_per_atom": 4, "magnetic_order": "ferromagnetic"}, "notes_on_the_results": {"notes": ["With 2% less and more volume (steps of 0.02 in ln V), and the shape and atoms relaxed, in the same magnetic order, the pressure changes by +3.53 and −3.21 GPa, which is a bulk modulus of 168 GPa. Each 1% of volume changes a by 0.44%, b by 0.25% and c by 0.31%, and the angles too.", "The integral of the spin density's size, which is 0.31 μB per atom, changes by −0.13% when squeezed and by +0.14% when stretched, so d ln m/d ln V is 0.07. The net moment doesn't change.", "The remaining notes are on the crystal's structure and ground state.", "Learned potentials relaxed some other structures of this formula and put them higher, and DFT didn't calculate them, so one may still be lower.", "The ground state leaves out spin–orbit coupling, which is strong on Ru, and can change or remove the moments, and with them the order and any gap."]}, "run_times": {"this_property": ["r²SCAN relaxation in a fixed cell, 9 runs (20 atoms, 350 k-points, spin-polarised): from 3.4 min (2 steps) to 6.3 min (5 steps) on 16 vCPUs (AMD EPYC), summing to 45 min."]}}